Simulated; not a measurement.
{"formula": "CaTa4O11", "space_group": "P6_322", "property": "relaxed structure and ground state", "method": {"name": "HSEsol", "program": "dft", "in_general": "The crystal is relaxed with density functional theory in a plane-wave PAW code, using HSEsol, a hybrid of PBEsol with a quarter of exact exchange at short range, with spin. DFT starts from a learned potential's guess (PET-MAD or PET-OMat) where that lies near the starting structure, and from the starting structure too where the guess goes far. A few collinear magnetic orders are tried wherever a moment survives, and the relaxation keeps the starting symmetry unless such an order lowers it. All this is at 0 K, for perfectly ordered crystals, without zero-point energy, spin–orbit coupling, a Hubbard U or long-range dispersion forces. Here r²SCAN relaxes each crystal first and searches its magnetic orders. HSEsol then relaxes it again on a coarser k-mesh, and its energy is corrected to the usual mesh by the change that r²SCAN shows between the two. In HSE06, where we tested it, that leaves an error of about 2 meV per atom in an insulator, and up to 20 in a metal. Where both functionals give a crystal no moments and a gap of over 0.15 eV, and r²SCAN shows that the coarser mesh displaces its structure, that is corrected in the same way.", "caveats": ["HSEsol keeps HSE06's screening length, which HSE06's authors chose partly by its agreement with 13 solids' measured band gaps, and this crystal may have been among them."]}, "values": {"volume_Å3_per_atom": 12.58, "density_g_per_cm3": 7.75, "formation_energy_eV_per_atom": -3.135, "band_gap_eV": 5.16, "least_direct_gap_eV": 5.23, "magnetic_order": "none"}, "structure": {"cell": {"a": 6.168, "c": 12.222}, "sites": [["Ca", "2c", "1/3", "2/3", 0.25], ["Ta", "2d", "1/3", "2/3", 0.75], ["Ta", "6g", 0.6395, 0, 0], ["O", "4f", "1/3", "2/3", 0.0345], ["O", "6g", 0.2478, 0, 0], ["O", "12i", 0.0541, 0.435, 0.6557]], "relaxed_in": "HSEsol", "starting_structure": "a measured one from the Crystallography Open Database", "before_relaxation": {"space_group": "P6_322", "cell": {"a": 6.217, "c": 12.271}, "sites": [["Ca", "2c", "1/3", "2/3", 0.25], ["Ta", "2d", "1/3", "2/3", 0.75], ["Ta", "6g", 0.6411, 0, 0], ["O", "4f", "1/3", "2/3", 0.038], ["O", "6g", 0.25, 0, 0], ["O", "12i", 0.059, 0.43, 0.656]]}}, "measured": ["Measured at an unlisted temperature: a = 6.217 Å and c = 12.271 Å (Isobe et al., Acta Crystallographica B 31, 908, 1975; COD 2106525). The relaxed volume is 2.0% smaller. In the measured cell, the relaxed fractional coordinates put every atom within 0.06 Å of its measured place."], "notes_on_the_results": {"notes": ["Relaxed CaTa₄O₁₁: space group P6_322, 32 atoms in the primitive cell, 12.58 Å³ per atom, 7.75 g/cm³", "Neighbours: Ca has 8 O (6 at 2.44 and 2 at 2.63 Å). Ta1 has 6 O at 1.97 Å [TaO₆ octahedron, angles 81 to 102°]. Ta2 has 7 O (6 at 1.95 to 2.02 and 1 at 2.42 Å) [TaO₇ pentagonal bipyramid]. O1 has 3 Ta at 2.02 Å and 1 Ca at 2.63 Å. O2 has 3 Ta (2 at 1.97 and 1 at 2.42 Å, the nearest two 156° apart). O3 has 2 Ta at 1.95 and 1.97 Å (137° apart) and 1 Ca at 2.44 Å. The shortest Ta–Ta distance is 3.43 Å and Ca–Ta 3.56 Å.", "Formation energy: −3.135 eV per atom, from fcc Ca (space group Fm-3m), bcc Ta (space group Im-3m) and O₂ molecules.", "Magnetism: no moments.", "r²SCAN had relaxed the crystal to 12.87 Å³ per atom.", "Band gap (HSEsol): 5.16 eV, indirect, from A to a point near k = (0.32, 0.32, 0.2). The least direct gap is 5.23 eV, at a point near k = (0, 0, 0.25). On this structure r²SCAN's gap is 4.16 eV, and its least direct gap is 4.23 eV. Here k is in the reciprocal axes of the conventional cell."]}, "run_times": {"this_calculation": ["The learned potential PET-MAD, first guess at the structure, which DFT may not use (32 atoms): 18 s on 4 vCPUs (AMD EPYC).", "r²SCAN single point, 4 runs (32 atoms): from 19 s (18 k-points) to 36 s (108 k-points) on 4 vCPUs (AMD EPYC), summing to 1.9 min.", "r²SCAN relaxation (32 atoms, 32 k-points, 5 steps): 9 s on 16 vCPUs (AMD EPYC).", "HSEsol relaxation (32 atoms, 18 k-points, 7 steps): 4.3 min on 16 vCPUs (AMD EPYC).", "r²SCAN single point with band energies, 2 runs (32 atoms, 32 k-points): 13 s (bands at 21 k-points) and 19 s (bands at 41 k-points) on 16 vCPUs (AMD EPYC).", "r²SCAN single point with band energies (32 atoms, 32 k-points, bands at 12 k-points): 21 s on 4 vCPUs (AMD EPYC).", "HSEsol single point with band energies (32 atoms, 18 k-points, bands at 2 k-points): 59 s on 16 vCPUs (AMD EPYC).", "Together these used 1.8 vCPU-hours."]}}